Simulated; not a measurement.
{"formula": "TlAgCu2Br4", "space_group": "I222", "property": "refractive index and optical absorption", "method": {"name": "r²SCAN with spin–orbit coupling, by independent particles, with the shift that would give HSE06's gap without the coupling, and without excitons, local fields or phonons", "program": "dft", "known_error": "In our tests it missed 15 measured gaps of compounds of Tl, Pb or Bi by 0.4 eV on average, mostly too low, and eight refractive indices were 4% too high."}, "notes": ["Each transition is smeared by 0.1 eV, which limits how well an onset is placed.", "In our tests on five halides of Tl or Pb, HSE06's gap with the coupling was 0.4 to 1.0 eV narrower than the measured one.", "The remaining notes are on the crystal's structure and ground state.", "r²SCAN binds monovalent Cu in halides too weakly against divalent Cu and the metal, by 0.3 to 0.5 eV for each Cu atom in our tests against measurement. So it makes the real CuCl, CuBr and CuI unstable, and halides with less Cu too stable.", "r²SCAN+rVV10 puts Cu's and Ag's filled d levels too high, so such a compound's gap is typically 1 to 2 eV too narrow, and can close.", "With spin–orbit coupling a gap in r²SCAN+rVV10 is usually too narrow, so it needn't be nearer the real one than the gap without."], "structure": {"cell": {"a": 7.019, "b": 7.849, "c": 7.921}, "sites": [["Tl", "2a", 0, 0, 0], ["Ag", "2c", 0, 0, 0.5], ["Cu", "4j", 0, 0.5, 0.1603], ["Br", "8k", 0.248, 0.3155, 0.8147]], "relaxed_in": "r²SCAN+rVV10", "starting_structure": "a calculated one from the Alexandria database"}, "values": {"refractive_index_at_long_wavelengths": 2.12, "electronic_permittivity": 4.5, "refractive_index_at_589_nm": 2.21, "refractive_index_at_589_nm_by_polarisation": {"along a": 2.24, "along b": 2.21, "along c": 2.19}, "birefringence_at_long_wavelengths": 0.06, "birefringence_at_589_nm": 0.053, "abbe_number": 16, "onset_of_direct_absorption_at_1_per_μm_eV": 3.5, "onset_above_band_gap_eV": 0.54, "onset_of_direct_absorption_at_10_per_μm_eV": 3.87, "direct_absorption_at_589_nm_per_μm": 0, "efficiency_of_an_ideal_solar_cell_0.5_μm_thick_by_direct_absorption_percent": 1.9}, "ground_state": {"method": "r²SCAN+rVV10", "program": "dft", "energy_above_hull_meV_per_atom": 57, "magnetic_order": "none"}, "notes_on_the_results": {"notes": ["Every transition is moved up by 0.90 eV, which without the coupling would make the least direct gap 3.67 eV, as in HSE06. The coupling narrows r²SCAN's least direct gap by 0.70 eV, to 2.07 eV, which the shift makes 2.96 eV. The band gap is taken as 2.96 eV too, since the change in r²SCAN's would leave the one in HSE06 at 3.09 eV, above that direct gap.", "Direct absorption that is under 1 per μm, but can still matter in a thick piece, begins at the least direct gap of 2.96 eV.", "Some polarisation reaches 1 per μm at 3.42 eV, and at 3.63 eV all of them do, a spread of 0.21 eV. By axis, it is first reached at 3.63 eV along a, 3.56 eV along b and 3.42 eV along c.", "Up to 10 eV, the mean ε₂, smoothed by 0.1 eV, has a peak of 5.7 at 7.5 eV.", "Sunlight (AM1.5G) offers 2.1 mA/cm² above the band gap of 2.96 eV, of which a film 500 nm thick on a mirror, with no reflection at its front, absorbs 0.8. With only the radiative loss of a perfect absorber with that gap, a film's efficiency would be 1.9%.", "Without the coupling, by the same functional and shift, absorption would reach 1 per μm at 3.73 eV, which is 0.41 eV above its band gap of 3.32 eV; the spread between polarisations would be 0.08 eV; the index at 589 nm would be 2.19; the Abbe number would be 17.3; a film's efficiency would be 0.4%."]}, "run_times": {"this_property": ["r²SCAN single point, 2 runs (8 atoms): 10 s (45 k-points) and 21 s (192 k-points) on 4 vCPUs (Intel Xeon).", "r²SCAN single point with band energies, 2 runs (8 atoms, 45 k-points): 14 s (bands at 15 k-points) and 20 s (bands at 51 k-points) on 4 vCPUs (Intel Xeon).", "HSE06 single point with band energies (8 atoms, 45 k-points, bands at 8 k-points): 25 s on 16 vCPUs (Intel Xeon).", "r²SCAN+SOC single point with band energies (8 atoms, 45 k-points, with a search for the band edges over many further k-points): 26 s on 16 vCPUs (Intel Xeon).", "r²SCAN+SOC single point with independent-particle optics (8 atoms, 4×4×4 k-mesh, 16×16×16 k-mesh for the optics, 178 bands): 11 min on 16 vCPUs (Intel Xeon).", "r²SCAN single point with independent-particle optics (8 atoms, 4×4×4 k-mesh, 16×16×16 k-mesh for the optics, 89 bands): 2.1 min on 16 vCPUs (Intel Xeon).", "r²SCAN single point with independent-particle optics (8 atoms, 72 k-points, 36-point k-mesh for the optics, 89 bands, k·p interpolation between the k-points): 61 s on 4 vCPUs (Intel Xeon).", "Together these used 3.8 vCPU-hours."]}}